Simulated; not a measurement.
{"formula": "Zr4CSe5", "space_group": "C2/m", "property": "Bader charges", "method": {"name": "r²SCAN, with Bader's analysis of the density", "program": "our DFT code", "known_error": "In our tests on over 100 crystals, our DFT code's and VASP's mean charges of an element differed by 0.01 e in the median, and by about 0.3 e at most, in perchlorates, where our DFT code's match a calculation with all the electrons."}, "notes": ["Sites are numbered by element in the order of the structure's list, and are given only where an element's atoms differ by 0.05 e or more.", "A Bader charge is not an oxidation state: in a salt it's usually smaller, and in an alloy it also counts how the atoms share the space.", "Our own script averages the atoms' charges, and gives any maximum of the density on a bond between two like atoms of a non-metal or metalloid to those atoms.", "Electrons between the atoms, as in an electride, count as an atom's unless the density has a maximum there."], "structure": {"cell": {"a": 16.272, "b": 3.637, "c": 7.445, "beta": 102.38}, "sites": [["Zr", "4i", 0.1474, 0, 0.073], ["Zr", "4i", 0.4993, 0, 0.2192], ["C", "2a", 0, 0, 0], ["Se", "2c", 0, 0, 0.5], ["Se", "4i", 0.33, 0, 0.1794], ["Se", "4i", 0.335, 0, 0.6639]], "relaxed_in": "r²SCAN", "starting_structure": "a calculated one from the Alexandria database"}, "values": {"mean_charges_e": {"Zr": 1.89, "C": -2.22, "Se": -1.07}, "charges_of_unlike_sites_e": {"Se1": -1.11, "Se2": -1.12, "Se3": -1.0}, "mean_basin_volumes_Å3": {"Zr": 13.3, "C": 17.0, "Se": 29.0}}, "ground_state": {"method": "r²SCAN", "program": "our DFT code", "energy_above_hull_meV_per_atom": 60, "magnetic_order": "none"}, "run_times": {"this_property": ["Our DFT code, r²SCAN single point with Bader charges (10 atoms, 450 k-points): 17 s on 16 vCPUs (AMD EPYC)."]}}